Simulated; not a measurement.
{"molecule": "BMe3(thf)", "what": "How trimethyl(tetrahydrofuran)boron ionises, takes up an electron and breaks into ions, in the gas", "formula": "C7H17BO", "ligands": {"Me": "methyl", "thf": "tetrahydrofuran"}, "about": "Each species is calculated as one molecule in vacuum, in its lowest form found. Molecules are chosen to fill series, and some have never been made.", "series": ["The ions of MMe3(thf), in the gas", "The ions of B(thf)X3, in the gas", "The ions of BMe3L (L neutral), in the gas", "Ions by the loss of Me from MMe3(thf), in the gas", "Ions by the loss of X from B(thf)X3, in the gas", "Ions by the loss of Me from BMe3L (L neutral), in the gas", "Ions by the loss of thf from MMe3(thf), in the gas", "Ions by the loss of thf from B(thf)X3, in the gas", "Ions by the loss of L from BMe3L (L neutral), in the gas"], "method": {"program": "PySCF 2.15.1, with density fitting. Our own code converges most of its orbitals, by direct minimisation, moves the atoms, and does some of its sums in a faster order.", "structures": "Relaxed in ωB97X-D3(BJ) and def2-TZVP (def2-SVP on C and H past 12 atoms), with core potentials beyond Kr, and with diffuse s and p functions for an anion. Differences of its forces gave the harmonic vibrations. Hirshfeld's charges and spins rest on spherical, spin-restricted Hartree–Fock atoms in their ground configurations, with fractional fillings.", "search": "A neutral's shapes, conformers and spins were searched with the learned potential OrbMol-v2, and then with DFT. Each ion was relaxed in its likely spins, first in def2-SVP, from the neutral's structure, from forms that the potential proposed and, with up to 8 atoms, from stretched and bent ones. It's the lowest form that any start reached, even if its bonds changed. Other isomers weren't searched for, and may lie lower.", "energies": "Differences of single points on those structures, with all electrons and scalar relativity (X2C), in x2c-TZVPPall with diffuse s, p and d functions (on H, x2c-TZVPall with a diffuse s). Each electronic state is the lowest found in ωB97X-D3(BJ), and the other methods start from it. Open shells are unrestricted, and so is a singlet where that was found to lower it. The main method is ωB97M-V, whose VV10 term is added after convergence, and B2GP-PLYP is a double hybrid. Each species has the spin that is lowest in ωB97M-V, unless all three other functionals put another lower. PBE0, and r²SCAN more so, tend to spread a hole or an extra electron too widely, which makes such ions too stable. An anion counts only if it holds its electron, in ωB97M-V and at its own structure, since the energy of one that doesn't depends on the basis.", "CCSD(T)": "On BHandHLYP's determinant of the same state, in x2c-QZVPPall with diffuse s to f functions (on H, x2c-TZVPPall with diffuse s and p). The empty orbitals are cut to the natural ones with fillings over about 10⁻⁴, and MP2 adds the rest. The valence is correlated, with the outer core of groups 1 to 12 and the filled d shell of groups 13 and 14. It isn't extrapolated to a complete basis.", "shared_terms": "Every method's value includes the same spin–orbit shift, from two-component X2C with Boettger's screening, in a split-valence basis, with 30% exact and 70% non-collinear Slater exchange, whose spin part is scaled where a transition metal's spin would otherwise change. In tests that scaling itself lowered a state by up to 0.14 eV (2% of an ionisation energy), and which states had it isn't recorded. The shift can also miss much of a degenerate level's lowering, which matters most in small radicals of heavy metals. Adiabatic values and thresholds are for 0 K, with the same unscaled zero-point energies. Vertical ones have none. An affinity is positive where the anion lies below the neutral.", "neutrals_whose_search_was_refined_in_PBE0-D3(BJ)_in_dft": ["BMe3(thf)", "CH3", "BMe3", "THF"]}, "checks_against_measurements": ["On 58 measured vertical ionisation energies of main-group molecules (all closed-shell, and mostly halides, hydrides and organics), ωB97M-V is off by a mean of 0.14 eV (1.3%), which passes the limit of 3% that was set beforehand, as do its trends. It had no case like this one, so this counts as unchecked.", "On 34 measured adiabatic ionisation energies of main-group molecules (mostly small hydrides, halides and alkyls, and none of Ga, In, Sn or Zn), ωB97M-V is off by a mean of 0.16 eV (1.6%), which passes the limit of 3% that was set beforehand, as do its trends. It had no case like this one, so this counts as unchecked.", "On 16 measured thresholds of dissociative ionisation (of halomethanes, three hydrides and three carbonyls), ωB97M-V is off by a mean of 0.25 eV (2.1%), which passes the limit of 3% that was set beforehand, as do its trends. It had no case like this one, so this counts as unchecked.", "Vertical affinities and the other thresholds have no check of their own."], "check_of_the_search": "120 of these molecules, of up to 25 atoms, were drawn at random and calculated again from other starts, with twice the search. Of 63 main-group ones, 59 kept their ionisation energies and adiabatic affinity within 0.05 eV (about 0.5% of an ionisation energy), and in 1 a value changed by over 0.2 eV or only one search found the ion. Of 57 with a transition metal, 54 kept their ionisation energies and adiabatic affinity within 0.05 eV (about 0.5% of an ionisation energy), and in none a value changed by over 0.2 eV or only one search found the ion.", "check_in_a_second_code": "Psi4 1.11 repeated ωB97M-V's single points for 56 small molecules drawn at random, from its own first guess and with no search for the electronic state. Of 99 adiabatic ionisation energies and affinities, 88 agree within 0.02 eV (about 0.2% of an ionisation energy, or 1% of an affinity), and 9 differ by over 0.1 eV. In 8 of those Psi4's total energies are the higher, as they would be if it stopped in a higher state. The median difference is 0.3 meV. ", "ionisation": {"vertical_ionisation_energy": {"eV": {"ωB97M-V": 9.41, "PBE0-D3(BJ)": 9.1, "r²SCAN-D4": 8.85, "B2GP-PLYP-D3(BJ)": 9.42, "CCSD(T)": 9.58}, "agreement": "They agree on its sign, and span 0.73 eV (8% of ωB97M-V's).", "of_which_eV": {"spin–orbit": 0.0}}, "adiabatic_ionisation_energy": {"eV": {"ωB97M-V": 7.97, "PBE0-D3(BJ)": 7.84, "r²SCAN-D4": 7.71, "B2GP-PLYP-D3(BJ)": 7.9, "CCSD(T)": 8.04}, "agreement": "They agree on its sign, and span 0.33 eV (4% of ωB97M-V's).", "of_which_eV": {"zero-point": -0.05, "spin–orbit": 0.0}}, "the_ion's_relaxation_from_the_neutral's_structure_in_ωB97M-V_eV": -1.39, "the_orbital_that_is_emptied_in_ωB97M-V": {"percent_on": {"C 2p": 56, "B 2p": 13, "H 1s": 13, "O 2p": 11}, "rms_radius_Å": 1.9, "without_that_electron_it_is_a": "doublet"}}, "attachment": {"notes": ["At the neutral's structure, BMe3(thf)⁻ isn't bound in these calculations, so no vertical affinity is given.", "No form of BMe3(thf)⁻ was found that holds its electron and lies less than 1 eV above BMe3(thf), in ωB97X-D3(BJ) and without zero-point energy.", "With its dipole of 4.6 D in ωB97M-V, the neutral may hold an electron very weakly at its own structure, farther out than these bases reach."]}, "breaking": {"a_threshold_is": "The least energy that an electron has to bring, for two parts at rest in their lowest forms. An ion can appear later than that, since no barrier or rate of breaking is calculated, and attachment happens only at the molecule's resonances, which aren't calculated either. A negative threshold means that the step gives out energy. To break a bond into neutrals or an ion pair, an electron usually has to excite the molecule first, which can take several eV more than the energy given. Only the breaks that are listed were calculated, and another, such as one within a ligand or the loss of H2 or HX, may need less.", "breaks": [{"parts": [{"species": "BMe2(thf)", "name": "dimethyl(tetrahydrofuran)boron", "spins": {"BMe2(thf)": "doublet", "BMe2(thf)⁺": "singlet", "BMe2(thf)⁻": "singlet"}, "in_ωB97M-V_eV": {"adiabatic ionisation energy": 3.7, "adiabatic electron affinity, to BMe2(thf)⁻ (as loosely held pieces)": -0.07}, "notes": ["BMe2(thf)⁻ has 1 stretched or broken B–O bond (4.95 Å). Without the long bond, its pieces are C2H6B (Hirshfeld charge -0.81) and C4H8O (Hirshfeld charge -0.20).", "In the search's def2-SVP, the lowest form with the neutral's bonds is a triplet 2.9 eV higher, which may not be a minimum."]}, {"species": "CH3", "name": "methyl radical", "spins": {"CH3": "doublet", "CH3⁺": "singlet", "CH3⁻": "singlet"}, "in_ωB97M-V_eV": {"adiabatic ionisation energy": 9.74, "adiabatic electron affinity": 0.05}}], "thresholds": [{"bond dissociation energy at 0 K": "BMe3(thf) → BMe2(thf) + CH3", "eV": {"ωB97M-V": 4.33, "PBE0-D3(BJ)": 4.06, "r²SCAN-D4": 3.85, "B2GP-PLYP-D3(BJ)": 4.15, "CCSD(T)": 4.23}, "agreement": "They agree on its sign, and span 0.48 eV (11% of ωB97M-V's).", "of_which_eV": {"zero-point": -0.25, "spin–orbit": 0.0}}, {"dissociative ionisation": "e⁻ + BMe3(thf) → BMe2(thf)⁺ + CH3 + 2 e⁻", "eV": {"ωB97M-V": 8.03, "PBE0-D3(BJ)": 7.97, "r²SCAN-D4": 7.82, "B2GP-PLYP-D3(BJ)": 7.91, "CCSD(T)": 8.09}, "agreement": "They agree on its sign, and span 0.27 eV (3% of ωB97M-V's).", "of_which_eV": {"zero-point": -0.18, "spin–orbit": 0.0}, "dissociation_energy_of_BMe3(thf)⁺_into_these_in_ωB97M-V_eV": 0.06}, {"dissociative ionisation": "e⁻ + BMe3(thf) → BMe2(thf) + CH3⁺ + 2 e⁻", "eV": {"ωB97M-V": 14.06, "PBE0-D3(BJ)": 14.06, "r²SCAN-D4": 14.0, "B2GP-PLYP-D3(BJ)": 13.92, "CCSD(T)": 14.04}, "agreement": "They agree on its sign, and span 0.14 eV (1% of ωB97M-V's).", "of_which_eV": {"zero-point": -0.21, "spin–orbit": 0.0}, "dissociation_energy_of_BMe3(thf)⁺_into_these_in_ωB97M-V_eV": 6.09}, {"dissociative attachment": "e⁻ + BMe3(thf) → BMe2(thf)⁻ (as loosely held pieces) + CH3", "eV": {"ωB97M-V": 4.4, "PBE0-D3(BJ)": 4.34, "r²SCAN-D4": 4.19, "B2GP-PLYP-D3(BJ)": 4.38, "CCSD(T)": 4.3}, "agreement": "They agree on its sign, and span 0.21 eV (5% of ωB97M-V's).", "of_which_eV": {"zero-point": -0.41, "spin–orbit": 0.0}}, {"dissociative attachment": "e⁻ + BMe3(thf) → BMe2(thf) + CH3⁻", "eV": {"ωB97M-V": 4.27, "PBE0-D3(BJ)": 4.14, "r²SCAN-D4": 3.98, "B2GP-PLYP-D3(BJ)": 4.2, "CCSD(T)": 4.18}, "agreement": "They agree on its sign, and span 0.29 eV (7% of ωB97M-V's).", "of_which_eV": {"zero-point": -0.28, "spin–orbit": 0.0}}, {"ion pair": "e⁻ + BMe3(thf) → BMe2(thf)⁺ + CH3⁻ + e⁻", "eV": {"ωB97M-V": 7.98, "PBE0-D3(BJ)": 8.04, "r²SCAN-D4": 7.95, "B2GP-PLYP-D3(BJ)": 7.96, "CCSD(T)": 8.03}, "agreement": "They agree on its sign, and span 0.09 eV (1% of ωB97M-V's).", "of_which_eV": {"zero-point": -0.21, "spin–orbit": 0.0}}]}, {"parts": [{"species": "BMe3", "name": "trimethylborane", "spins": {"BMe3": "singlet", "BMe3⁺": "doublet"}, "in_ωB97M-V_eV": {"adiabatic ionisation energy": 9.79}, "notes": ["No form of BMe3⁻ was found that holds its electron and lies less than 1 eV above BMe3, in ωB97X-D3(BJ) and without zero-point energy."]}, {"species": "THF", "name": "tetrahydrofuran", "spins": {"THF": "singlet", "THF⁺": "doublet"}, "in_ωB97M-V_eV": {"adiabatic ionisation energy": 9.22}, "notes": ["No form of THF⁻ was found that holds its electron and lies less than 1 eV above THF, in ωB97X-D3(BJ) and without zero-point energy."]}], "thresholds": [{"bond dissociation energy at 0 K": "BMe3(thf) → BMe3 + THF", "eV": {"ωB97M-V": 0.3, "PBE0-D3(BJ)": 0.25, "r²SCAN-D4": 0.26, "B2GP-PLYP-D3(BJ)": 0.28, "CCSD(T)": 0.35}, "agreement": "They agree on its sign, and span 0.10 eV (33% of ωB97M-V's).", "of_which_eV": {"zero-point": -0.14, "spin–orbit": 0.0}}, {"dissociative ionisation": "e⁻ + BMe3(thf) → BMe3⁺ + THF + 2 e⁻", "eV": {"ωB97M-V": 10.09, "PBE0-D3(BJ)": 9.85, "r²SCAN-D4": 9.73, "B2GP-PLYP-D3(BJ)": 10.08, "CCSD(T)": 10.31}, "agreement": "They agree on its sign, and span 0.58 eV (6% of ωB97M-V's).", "of_which_eV": {"zero-point": -0.23, "spin–orbit": 0.0}, "dissociation_energy_of_BMe3(thf)⁺_into_these_in_ωB97M-V_eV": 2.12}, {"dissociative ionisation": "e⁻ + BMe3(thf) → BMe3 + THF⁺ + 2 e⁻", "eV": {"ωB97M-V": 9.52, "PBE0-D3(BJ)": 9.3, "r²SCAN-D4": 9.18, "B2GP-PLYP-D3(BJ)": 9.61, "CCSD(T)": 9.76}, "agreement": "They agree on its sign, and span 0.58 eV (6% of ωB97M-V's).", "of_which_eV": {"zero-point": -0.23, "spin–orbit": 0.0}, "dissociation_energy_of_BMe3(thf)⁺_into_these_in_ωB97M-V_eV": 1.56}]}], "notes": ["In ωB97M-V the lowest dissociative ionisation here is e⁻ + BMe3(thf) → BMe2(thf)⁺ + CH3 + 2 e⁻, at 8.03 eV. It's the lowest in the other methods too.", "In ωB97M-V the lowest dissociative attachment here is e⁻ + BMe3(thf) → BMe2(thf) + CH3⁻, at 4.27 eV. It's the lowest in the other methods too."]}, "structures": [{"species": "BMe3(thf)", "spin": "singlet", "in_ωB97X-D3(BJ)": {"parts": [{"part": "B", "count": 1, "Hirshfeld_charge_e": 0.09}, {"part": "Me", "count": 3, "distances_Å": {"B–C": 1.608}, "Hirshfeld_charge_e": -0.14}, {"part": "thf", "count": 1, "distances_Å": {"B–O": 1.79}, "Hirshfeld_charge_e": 0.33}], "angles_degrees": {"C–B–C": [114, 116], "C–B–O": [102, 104]}, "zero_point_energy_eV": 6.423, "atoms_Å": "B 0.000 0.000 0.000; C -0.598 -0.876 -1.209; H -1.424 -0.308 -1.674; H -1.028 -1.848 -0.910; H 0.141 -1.064 -2.007; C -0.909 0.087 1.328; H -0.416 0.586 2.181; H -1.297 -0.884 1.683; H -1.798 0.699 1.092; C 0.694 1.378 -0.456; H 1.131 1.970 0.367; H -0.081 2.017 -0.915; H 1.474 1.234 -1.225; C 3.076 -1.529 2.064; C 1.929 -2.530 2.215; C 1.169 -2.355 0.905; O 1.409 -0.982 0.505; C 2.383 -0.363 1.377; H 3.869 -1.941 1.419; H 3.530 -1.236 3.022; H 1.287 -2.250 3.065; H 2.265 -3.566 2.365; H 0.087 -2.504 0.997; H 1.555 -3.003 0.102; H 3.039 0.258 0.753; H 1.851 0.281 2.094"}}, {"species": "BMe3(thf)⁺", "spin": "doublet", "⟨S²⟩_in_ωB97M-V": 0.75, "starts_relaxed": {"by the learned potential": 24, "by DFT": 3}, "in_ωB97X-D3(BJ)": {"parts": [{"part": "B", "count": 1, "Hirshfeld_charge_e": 0.19, "Hirshfeld_spin": 0.12}, {"part": "Me", "count": 1, "distances_Å": {"B–C": 2.183}, "Hirshfeld_charge_e": 0.21, "Hirshfeld_spin": 0.73}, {"part": "Me", "count": 2, "distances_Å": {"B–C": 1.571}, "Hirshfeld_charge_e": -0.01, "Hirshfeld_spin": 0.06}, {"part": "thf", "count": 1, "distances_Å": {"B–O": 1.486}, "Hirshfeld_charge_e": 0.61, "Hirshfeld_spin": 0.05}], "angles_degrees": {"C–B–C": [98, 99, 125], "C–B–O": [98, 114, 115]}, "zero_point_energy_eV": 6.371, "atoms_Å": "B 0.000 0.000 0.000; C 1.528 1.429 0.622; H 1.485 1.295 1.707; H 2.401 1.035 0.093; H 1.061 2.327 0.211; C -1.198 0.568 0.842; H -1.499 1.557 0.469; H -2.068 -0.100 0.690; H -1.034 0.648 1.926; C 0.146 0.153 -1.556; H -0.205 1.142 -1.885; H -0.526 -0.591 -2.026; H 1.148 -0.008 -1.977; C 2.162 -2.971 0.932; C 0.956 -3.165 1.854; C 0.332 -1.785 1.909; O 0.615 -1.233 0.556; C 1.629 -2.058 -0.156; H 2.993 -2.487 1.468; H 2.534 -3.914 0.509; H 1.237 -3.513 2.858; H 0.247 -3.891 1.427; H -0.755 -1.771 2.039; H 0.816 -1.112 2.630; H 1.091 -2.586 -0.955; H 2.364 -1.368 -0.583"}}], "run_times": ["ωB97X-D3(BJ) relaxations of a neutral species, with its vibrations, and its single points in four functionals and with spin–orbit coupling, and its ions at that structure, its Hartree–Fock orbitals and its dipole in small fields, in PySCF, 2 runs (22 to 26 atoms): 1,223 to 1,525 s each on 8 vCPUs (AMD EPYC).", "CCSD(T) in a quadruple-zeta basis, in PySCF, 8 runs (22 to 26 atoms): 818 to 14,554 s each on 32 vCPUs (AMD EPYC, Intel Xeon).", "search over the ions' shapes, conformers and spins, with the learned potential OrbMol-v2, 5 runs (4 to 26 atoms): 24 to 143 s each on 4 vCPUs (AMD EPYC).", "ωB97X-D3(BJ) relaxations of a cation, with its vibrations, and its single points in four functionals and with spin–orbit coupling, in PySCF, 2 runs (22 to 26 atoms): 702 to 1,279 s each on 8 vCPUs (AMD EPYC, Intel Xeon).", "ωB97X-D3(BJ) relaxations of an anion, in PySCF (26 atoms): 1,202 s on 8 vCPUs (Intel Xeon).", "search over shapes, conformers and spins, with the learned potential OrbMol-v2 (22 atoms): 105 s on 4 vCPUs (AMD EPYC).", "ωB97X-D3(BJ) relaxations of an anion, with its vibrations, and its single points in four functionals and with spin–orbit coupling, in PySCF (22 atoms): 1,220 s on 8 vCPUs (AMD EPYC).", "ωB97X-D3(BJ) relaxations of a neutral species, with its vibrations, and its single points in four functionals and with spin–orbit coupling, and its ions at that structure, its Hartree–Fock orbitals and its dipole in small fields, in PySCF, 3 runs (4 to 13 atoms): 35 to 278 s each on 4 vCPUs (AMD EPYC).", "CCSD(T) in a quadruple-zeta basis, in PySCF, 3 runs (4 atoms): 9 to 14 s each on 4 vCPUs (AMD EPYC).", "ωB97X-D3(BJ) relaxations of a cation, with its vibrations, and its single points in four functionals and with spin–orbit coupling, in PySCF, 3 runs (4 to 13 atoms): 17 to 470 s each on 4 vCPUs (AMD EPYC).", "ωB97X-D3(BJ) relaxations of an anion, with its vibrations, and its single points in four functionals and with spin–orbit coupling, in PySCF (4 atoms): 29 s on 4 vCPUs (AMD EPYC).", "CCSD(T) in a quadruple-zeta basis, in PySCF, 5 runs (13 atoms): 97 to 518 s each on 8 vCPUs (AMD EPYC, Intel Xeon).", "ωB97X-D3(BJ) relaxations of an anion, in PySCF, 2 runs (13 atoms): 40 to 143 s each on 4 vCPUs (AMD EPYC, Intel Xeon)."]}